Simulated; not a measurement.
{"formula": "LaSeF", "space_group": "P6_3/mmc", "property": "point defect", "of": {"defect": "Ni on La's site"}, "method": {"name": "HSE06 supercell at one k-point, with the atoms held where r²SCAN left them after a search in PBEsol, and corrected for its size", "program": "VASP 6.6.1, with our DFT code for the band gap and the permittivities, and pydefect 0.10.1 for the correction", "known_error": "Twelve levels of V to Ni in five semiconductors, none an oxide or halide, lay 0.2 eV too near the valence band on average and up to 0.75."}, "notes": ["Charges from +1 to −3 were calculated, in a supercell of 48 atoms whose images lie 11.0 Å apart. There, at one mean-value k-point, away from Γ, VASP relaxed 31 defect structures with PBEsol, and then, with r²SCAN, the best at each charge that the defect held. A relaxation stops, often at its first step in the second functional, once it is predicted to gain under 4 meV more in the first or 8 meV in the second, and that gain is counted. One that runs out of steps may have up to 50 meV left. The size correction (after Kumagai and Oba) uses a static permittivity of 18 to 21 by axis.", "VASP then ran HSE06 on five of the defect's structures and on the perfect cell, with the atoms held. Those are the states that were stable in r²SCAN or might become so, with any other spin that lay lowest in PBEsol but that neither of the two could hold, and the hybrid hasn't tested any other charge. The valence-band top is the perfect cell's highest level, moved by r²SCAN's step from its k-point to the true top, and the gap of 2.6 eV is HSE06's by our DFT code.", "Where Ni has a partly filled d or f shell, its levels are less sure, since its structures and spins come from semilocal functionals, and a hybrid too can misplace such a shell. Much of the conduction-band bottom lies on La, whose 4f levels r²SCAN misplaces, so the defect's levels are less sure than usual.", "Only the nearest neighbours are listed, so longer bonds may be left out.", "The remaining notes are on the crystal's structure and ground state.", "The gap in r²SCAN is typically 20 to 30% too narrow, by our tests."], "caution": "Some of these results are doubtful; see the notes after them.", "structure": {"cell": {"a": 4.223, "c": 8.247}, "sites": [["La", "2c", "1/3", "2/3", 0.25], ["Se", "2a", 0, 0, 0], ["F", "2d", "1/3", "2/3", 0.75]], "relaxed_in": "r²SCAN", "starting_structure": "a calculated one from the Materials Project"}, "values": {"host_band_gap_eV": 2.63, "stable_charges": [0, -1, -2], "transition_levels": [{"charges": "0/-1", "above_valence_band_eV": 0.1, "below_conduction_band_eV": 2.53}, {"charges": "-1/-2", "above_valence_band_eV": 2.04, "below_conduction_band_eV": 0.58}]}, "ground_state": {"method": "r²SCAN", "program": "our DFT code", "energy_above_hull_meV_per_atom": 0, "magnetic_order": "none"}, "notes_on_the_results": {"notes": ["As the Fermi level rises through the gap, the defect's charge goes from 0 to −1, then −2. (0/−1) lies 0.10 eV above the valence-band top and 2.53 eV below the conduction-band bottom. (−1/−2) lies 2.04 eV above the valence-band top and 0.58 eV below the conduction-band bottom. No positive state was found to be stable in the gap (though the crossing (+1/0) lies only 0.09 eV inside the valence band).", "Counting from the valence-band top, the study from r²SCAN's energies, in the same gap, has (0/−1) at 0.31 eV; (−1/−2) at 2.02 eV.", "At a charge of −1, with two unpaired electrons and 88% of the atoms' spin on one Ni, it has 3 Se at 2.43 Å and 3 F at 2.74 to 2.84 Å, where La had 3 F at 2.44 Å and 6 Se at 3.19 Å (of which 3 Se are now 4.17 Å away), and lies 1.2 Å off the site. At a charge of −2, with one unpaired electron and 98% of the atoms' spin on one Ni, it has 3 Se at 2.39 to 2.44 Å and 1 F at 2.65 Å, where La had 3 F at 2.44 Å and 6 Se at 3.19 Å (of which 3 Se are now 4.52 to 4.61 Å away and 3 F are now 2.94 to 3.19 Å away), and lies 1.7 Å off the site. At a charge of 0, with one unpaired electron and 78% of the atoms' spin on one Ni, it has 1 F at 2.02 Å and 3 Se at 2.36 to 2.39 Å, where La had 3 F at 2.44 Å and 6 Se at 3.19 Å (of which 3 Se are now 3.94 to 4.34 Å away and 2 F are now 3.10 Å away), and lies 1.1 Å off the site.", "HSE06 often makes so wide a gap too narrow, by a few tenths of an eV or, in the widest, by over 2 eV, so levels may lie further from one edge or both than is given, and one just inside the true gap may be missed.", "The remaining notes are on the crystal's structure and ground state.", "Only estimates put some other structures of this formula higher, so one may still be lower. They rest partly on a stored DFT result in our DFT code's r²SCAN+D4, shifted by a fit to the scale of our DFT code's r²SCAN, and partly on structures that a learned potential relaxed, and DFT didn't."]}, "run_times": {"this_property": ["Our DFT code, r²SCAN single point (6 atoms, 108 k-points): 6 s on 4 vCPUs (AMD EPYC).", "Our DFT code, HSE06 single point (6 atoms, 108 k-points): 20 s on 16 vCPUs (AMD EPYC).", "Our DFT code, r²SCAN single point with band energies (6 atoms, 196 k-points, bands at 4 k-points): 6 s on 4 vCPUs (AMD EPYC).", "Our DFT code, r²SCAN DFPT Γ-point phonons, permittivity and Born charges with their ground state (6 atoms, 196 k-points, further k-points of its own for the field's response): 24 s on 16 vCPUs (AMD EPYC).", "pydefect, finite-size charge corrections, 34 runs: 2 to 3 s each on 4 vCPUs, summing to 73 s.", "Its runs, timed or not, include those on the perfect crystal, and the semilocal search for the defect's structures."]}}